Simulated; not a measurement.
{"formula": "Ni2O(PO4)", "space_group": "I4_1/amd", "property": "relaxed structure and formation energy", "method": {"name": "r²SCAN+U (U = 2.4 eV on Ni)", "program": "dft", "known_error": "On oxides and halides with a U in our tests, it missed measured formation enthalpies by 0.03 eV per atom and volumes by 1% on average. Its competing phases and elements may have used any of our builds. Put on one zero, their energies agreed within 0.13 meV per atom in nine of ten, but about one magnetic run in fifty ended in another state."}, "notes": ["A learned potential took the relaxation's first steps, and DFT finished it. No distortion of lower symmetry was looked for, except any that an order of spins or orbitals brings, so the crystal may be unstable against one.", "The hull is built from a list of measured and predicted phases of these elements, in the same method. Most of those were relaxed by a learned potential and then loosely by DFT, which in a few left the potential's cell as it was.", "The energies of the metals with a U, and of O₂, F₂ and Cl₂, each have a shift that is fitted to measured formation enthalpies.", "A label such as O1 counts that element's sites, in the structure's order.", "The formation energy is relative to Ni's fitted energy, black P (measured enthalpies usually start from red P or else from white P, which lies higher) and O₂'s fitted energy.", "Our list of phases has no other structure of this formula, so none was compared.", "The relaxed crystal is itself among the listed phases, one from the Materials Project.", "r²SCAN+U can choose the wrong magnetic order, or give one to a crystal that really has none."], "caution": "Some of these results are doubtful; see the notes after them.", "values": {"formation_energy_eV_per_atom": -1.745, "energy_above_hull_meV_per_atom": 33, "band_gap_eV": 0.0, "states_at_fermi_level_per_eV_per_atom": 0.21, "unenhanced_sommerfeld_coefficient_mJ_per_K2_per_mol_of_atoms": 0.48, "density_g_per_cm3": 4.54, "volume_Å3_per_atom": 10.44, "magnetic_order": "ferromagnetic", "kind_of_order_is_decided_in_this_method": true, "net_moment_μB_per_formula_unit": 3.0, "dimensions_of_bonding": 3, "is_polar": false, "nearest_neighbours_Å": {"P–O": 1.53, "Ni–O": 1.99}, "neighbours": {"Ni": "6 O (2 at 1.99 and 4 at 2.01 Å) [NiO₆ octahedron, angles 79 to 101°]", "P": "4 O at 1.53 Å", "O1": "4 Ni at 1.99 Å", "O2": "1 P at 1.53 Å and 2 Ni at 2.01 Å"}, "shortest_distances_of_other_pairs_Å": {"Ni–Ni": 2.65}, "lowest_mixture_of_other_formulas": [{"formula": "Ni3(PO4)2", "space_group": "P2_1/c", "share_of_atoms": 0.812, "formation_energy_eV_per_atom": -1.996, "structure_is_from": "the Materials Project"}, {"formula": "Ni7O8", "space_group": "Fm-3m", "share_of_atoms": 0.134, "formation_energy_eV_per_atom": -1.166, "structure_is_from": "our own calculations"}, {"formula": "O2", "share_of_atoms": 0.054}], "energy_above_that_mixture_meV_per_atom": 33}, "structure": {"origin_choice": 2, "cell": {"a": 5.306, "c": 11.863}, "sites": [["Ni", "8c", 0, 0, 0], ["P", "4b", 0, 0.25, 0.375], ["O", "4a", 0, 0.75, 0.125], ["O", "16h", 0, 0.006, 0.3058]], "relaxed_in": "r²SCAN+U (U = 2.4 eV on Ni)", "before_relaxation": {"source": "a calculated one from the Materials Project", "space_group": "I4_1/amd", "origin_choice": 2, "cell": {"a": 5.369, "c": 12.044}, "sites": [["Ni", "8c", 0, 0, 0], ["P", "4b", 0, 0.25, 0.375], ["O", "4a", 0, 0.75, 0.125], ["O", "16h", 0, 0.0069, 0.306]]}}, "notes_on_the_results": {"notes": ["The states at the Fermi level are averaged over about 0.1 eV. Its bands overlap so little that this average may be what gives it most of them, so they and the Sommerfeld coefficient are only rough.", "Through its 6 O, Ni shares faces with 2 Ni, and corners with 4 Ni (Ni–O–Ni 124°) and 4 P. Through its 4 O, P shares corners with 8 Ni.", "Occupations of the d shells' natural orbitals, out of 1 for each spin, with U = 2.4 eV on Ni: Ni, majority 1.00, 0.99 × 3, 0.86 and minority 1.00 × 3, 0.20, 0.15.", "The electrons with a U may settle in several states, and this is the lowest that a search found in this cell.", "It has no gap, as the valence and conduction bands overlap, by at least 0.14 eV.", "The crystal comes out as a metal with its U, which suits insulators: a U favours moments, and an order of charges or orbitals that would open a gap can be missed."]}, "run_times": {"relaxation_and_ground_state": ["r²SCAN+U single point, 8 runs (16 atoms): from 6 s (147 k-points, light settings) to 18 s (147 k-points, spin-polarised, light settings) on 4 vCPUs, summing to 1.7 min.", "r²SCAN+U single point, 7 runs (spin-polarised): from 10 s (16 atoms, 147 k-points, light settings) to 62 s (32 atoms, 300 k-points) on 16 vCPUs (AMD EPYC), summing to 2.3 min.", "r²SCAN+U search for the lowest filling of the orbitals, 2 runs (16 atoms, 16 k-points, spin-polarised, light settings): 7 to 13 s each on 4 vCPUs (AMD EPYC).", "r²SCAN+U relaxation, 2 runs (spin-polarised): 12 s (16 atoms, 245 k-points, 5 steps) and 44 s (32 atoms, 128 k-points, 4 steps) on 16 vCPUs (AMD EPYC).", "r²SCAN+U single point with band energies, 4 runs (16 atoms, 600 k-points, spin-polarised): from 12 s (bands at 13 k-points) to 28 s (bands at 399 k-points) on 16 vCPUs (AMD EPYC), summing to 74 s.", "Together these used 80 vCPU-minutes."]}}